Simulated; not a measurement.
{"material": "amorphous SiO₂/largely crystalline HfO₂ with an oxide layer of P", "family": "dipole layers between amorphous silica and largely crystalline hafnia", "design": {"dopant": "P", "codopant": null, "share": 50}, "added_cations_1e14_per_cm2": {"P": 7.26}, "method": "Learned potentials made this structure. NEP89 quenched the two films, and PET-MAD relaxed them, and then, with every mass set to 25 u, melted the middle of the stack at 5000 K, held it at 3200 K for 4.5 ps, cooled it to 1400 K in 9 ps and then to 100 K, and relaxed it. r²SCAN at 500 eV (PAW, Γ point, dipole correction) then relaxed it for up to 12 steps, towards 0.12 eV/Å. Atoms tagged 0 stayed where the potentials put them, and those tagged 2 moved as one body. The undoped stacks' and crystalline oxides' values were calculated beforehand in the DFT code, with the same PAW files. A threshold shift is the vacuum step of a blank, which is the same stack with a layer of HfO₂, less this stack's. In trials with P alone, no chain of bonds joined the silica to the hafnia in 3 of 16 cells. The shift of such a cell is that of two separate faces with the oxide between them, and not of a bonded gate stack.", "check_against_measurements": "This method missed its check: for six elements, differences between mean shifts were 0.32 V off, where 0.25 was allowed and predicting no change gives 0.44. That supports a large change's direction, and not its size. The other quantities are unchecked. No measured shift was compared for P.", "limits": "There is no silicon channel, gate metal or fixed charge, and the layer was put at the interface by hand. The potentials have no explicit long-range electrostatics. PET-MAD's energies favour large dipoles more than r²SCAN's do, so it probably exaggerates differences between layers. The slab's free faces can set its gap. The melt's height is fixed by an assumed volume for each oxide, which the added thickness mostly repeats.", "note": "This is one small glass. Its step scatters from glass to glass by 0.6 to 1.2 V, depending on the layer, so only the mean of many is a prediction. A state's shares are as the DFT code divides it among the atoms, and another division would give other shares.", "zero_of_the_shifts": "The blank only adds HfO₂ to HfO₂, which should shift nothing, yet its vacuum step lies 0.26 ± 0.05 V from that of the stack with no layer, for an unknown cause. So the zero of these shifts is unsure by about that much, and those from the blank were mostly more negative than the measured ones.", "threshold_shift_of_all_cells_V": {"mean": -0.386, "standard_error": 0.126, "cells": 123, "mean_from_the_stack_with_no_layer": -0.117}, "r2SCAN": {"vacuum_step_hafnia_less_silica_eV": -1.385, "slab_gap_eV": 3.876, "highest_filled_state_shares": {"O": 0.96, "Si": 0.0, "Hf": 0.01, "P": 0.04}, "lowest_empty_state_shares": {"O": 0.43, "Si": 0.0, "Hf": 0.57, "P": 0.0}, "threshold_shift_V": -0.174, "largest_force_left_eV_per_angstrom": 0.091, "dopants": {"P": {"effective_coordination_number": 3.87, "oxygen_bond_angstrom": 1.532, "share_of_its_oxygens_on_Si": 0.1, "share_of_its_oxygens_on_Hf": 0.8}}, "Si_O_Si_bridges": 46, "oxygens_on_one_Si": 4, "O_O_bonds": 0}, "structure_from_the_learned_potentials": {"cell_angstrom": [10.5, 10.5, 30.0], "elements": "O O Si O O O O Si Si O O Si O O O Si O O Si Si Si O O Si O O O Si O O Si Si O O O O O Si Si O O O Si Si O O Si O O Si O O O O O O O O O Si O Si Si O O O O Si Si O O Si O Hf O Hf O Hf Hf O O Hf Hf O O O O Hf O O O O O O O Hf O Hf O Hf O Hf O O Hf O O Hf O O O Hf O Hf O O O O O Hf O O O Hf O O O O Hf Hf O Hf Hf Hf O O O Hf O O O O O Hf O O O O O O O P O P O O O O P O O P O P O O P P O O P O", "tags": "0111010001010011100100100000110011000100101011101110101000011010111101111122111211212222112221121111121221112222222211111211121212211212222112221111111111111111111111111111", "positions_angstrom": [[2.293, 9.936, 7.016], [7.792, 0.467, 9.799], [4.697, 7.815, 11.859], [2.58, 5.983, 10.104], [10.026, 10.475, 7.222], [8.73, 8.47, 12.466], [7.614, 9.796, 5.913], [3.198, 8.731, 6.422], [0.568, 2.601, 8.49], [4.04, 1.726, 12.397], [9.346, 1.275, 5.125], [3.935, 0.349, 11.47], [1.461, 1.271, 8.497], [9.196, 4.045, 5.256], [7.629, 5.896, 12.52], [6.314, 6.395, 9.656], [8.166, 4.776, 19.472], [6.15, 9.936, 8.068], [1.002, 10.329, 7.916], [6.853, 4.59, 11.943], [3.392, 6.002, 7.298], [3.493, 7.612, 7.575], [6.544, 4.916, 10.361], [0.441, 7.893, 5.622], [5.853, 1.203, 6.107], [0.282, 7.858, 7.263], [1.754, 5.787, 7.365], [6.083, 5.442, 6.564], [7.535, 7.31, 10.293], [5.137, 0.438, 10.372], [0.398, 6.431, 8.074], [9.341, 2.633, 6.045], [5.432, 4.084, 12.542], [3.584, 3.594, 10.682], [2.081, 8.043, 5.35], [0.166, 2.857, 6.948], [4.703, 9.292, 5.94], [2.866, 4.481, 9.557], [6.062, 10.117, 6.452], [10.09, 9.16, 5.041], [3.001, 4.266, 13.212], [6.029, 2.026, 8.568], [2.492, 5.823, 13.181], [9.2, 10.286, 5.816], [1.22, 9.263, 9.088], [1.451, 3.784, 9.136], [1.258, 9.701, 10.634], [9.614, 5.577, 7.478], [10.259, 10.319, 10.702], [4.002, 3.374, 12.243], [9.794, 2.227, 9.491], [6.267, 6.156, 8.007], [3.707, 6.791, 12.668], [4.55, 5.86, 6.097], [2.41, 0.302, 10.915], [10.116, 6.56, 5.11], [7.469, 5.895, 5.791], [5.995, 3.833, 6.568], [8.076, 2.392, 7.025], [6.267, 0.568, 9.243], [4.106, 9.328, 12.035], [9.087, 5.544, 5.901], [9.209, 0.99, 10.357], [3.85, 4.76, 8.268], [1.504, 8.251, 11.314], [1.184, 5.911, 12.218], [4.996, 7.162, 10.343], [1.324, 6.717, 10.83], [6.465, 2.39, 7.05], [7.785, 3.332, 12.373], [0.196, 6.576, 9.662], [7.6, 7.447, 11.954], [7.936, 2.053, 19.237], [7.954, 3.23, 20.769], [4.699, 0.444, 22.95], [8.191, 1.706, 24.529], [0.531, 9.036, 20.524], [1.584, 7.423, 21.221], [7.016, 7.416, 18.24], [6.437, 2.857, 24.958], [2.887, 4.166, 21.301], [2.032, 10.343, 19.754], [9.937, 4.292, 23.427], [9.92, 3.726, 21.274], [4.699, 5.694, 22.944], [9.944, 0.415, 24.903], [1.188, 0.449, 22.945], [4.693, 6.953, 24.526], [3.421, 6.755, 20.833], [8.442, 8.47, 19.084], [9.947, 8.107, 24.956], [8.195, 8.422, 23.143], [4.696, 8.421, 23.137], [1.385, 1.008, 15.332], [0.772, 7.465, 16.759], [4.692, 1.706, 24.529], [6.374, 4.345, 21.374], [7.894, 2.087, 17.3], [5.227, 4.098, 18.978], [9.127, 10.123, 13.542], [8.746, 1.742, 14.202], [1.189, 1.707, 24.528], [5.799, 6.767, 19.943], [1.188, 3.173, 23.136], [1.19, 6.957, 24.523], [3.979, 0.896, 20.461], [7.068, 0.33, 16.764], [1.06, 1.282, 17.291], [6.448, 0.416, 24.901], [4.691, 3.168, 23.134], [2.941, 5.664, 24.888], [9.944, 9.544, 23.43], [8.187, 5.699, 22.946], [2.94, 4.287, 23.424], [8.189, 3.172, 23.138], [1.183, 5.697, 22.943], [7.371, 9.849, 14.487], [5.339, 8.7, 18.299], [5.82, 9.786, 21.162], [4.555, 8.345, 20.15], [2.93, 9.226, 21.368], [2.941, 8.104, 24.954], [9.725, 1.652, 17.002], [4.656, 5.115, 20.655], [0.792, 10.201, 13.247], [6.442, 5.664, 24.902], [0.565, 6.588, 19.845], [6.441, 8.106, 24.959], [3.678, 9.194, 17.012], [6.447, 9.539, 23.432], [8.199, 0.449, 22.947], [1.156, 3.69, 20.201], [10.309, 8.106, 18.663], [6.44, 4.291, 23.428], [0.59, 9.986, 18.235], [9.939, 2.858, 24.956], [2.941, 0.415, 24.896], [8.193, 6.954, 24.53], [2.94, 2.856, 24.954], [2.904, 8.606, 18.964], [1.314, 1.835, 19.583], [1.194, 8.424, 23.132], [9.938, 5.665, 24.898], [2.944, 9.54, 23.429], [8.893, 1.263, 11.958], [1.896, 6.478, 14.585], [10.487, 4.295, 18.626], [2.271, 9.245, 15.262], [2.637, 4.654, 18.877], [5.181, 9.608, 15.716], [6.241, 1.763, 21.366], [6.716, 9.651, 15.852], [4.094, 4.588, 16.81], [5.532, 4.376, 17.505], [2.94, 0.342, 17.837], [10.179, 9.64, 15.231], [2.267, 2.915, 17.088], [1.731, 5.215, 16.589], [5.191, 0.717, 21.325], [6.112, 3.164, 16.839], [3.279, 7.201, 16.566], [9.11, 4.869, 18.239], [6.24, 5.694, 17.309], [2.678, 4.301, 17.409], [10.293, 3.298, 12.791], [6.16, 7.956, 12.516], [1.112, 10.108, 14.759], [9.038, 2.572, 12.944], [9.072, 6.371, 17.877], [8.565, 4.062, 17.085], [1.909, 6.731, 16.116], [7.234, 8.331, 16.442]]}, "structure_after_r2SCAN": {"cell_angstrom": [10.5, 10.5, 30.0], "elements": "O O Si O O O O Si Si O O Si O O O Si O O Si Si Si O O Si O O O Si O O Si Si O O O O O Si Si O O O Si Si O O Si O O Si O O O O O O O O O Si O Si Si O O O O Si Si O O Si O Hf O Hf O Hf Hf O O Hf Hf O O O O Hf O O O O O O O Hf O Hf O Hf O Hf O O Hf O O Hf O O O Hf O Hf O O O O O Hf O O O Hf O O O O Hf Hf O Hf Hf Hf O O O Hf O O O O O Hf O O O O O O O P O P O O O O P O O P O P O O P P O O P O", "tags": "0111010001010011100100100000110011000100101011101110101000011010111101111122111211212222112221121111121221112222222211111211121212211212222112221111111111111111111111111111", "positions_angstrom": [[2.293, 9.936, 7.016], [7.728, 0.547, 9.957], [4.671, 7.7, 11.833], [2.58, 5.965, 10.061], [10.026, 10.475, 7.222], [8.752, 8.242, 12.394], [7.614, 9.796, 5.913], [3.198, 8.731, 6.422], [0.568, 2.601, 8.49], [4.015, 1.628, 12.366], [9.346, 1.275, 5.125], [3.905, 0.251, 11.444], [1.461, 1.271, 8.497], [9.196, 4.045, 5.256], [7.623, 5.684, 12.47], [6.271, 6.317, 9.642], [8.192, 4.45, 19.14], [6.15, 9.936, 8.068], [1.002, 10.329, 7.916], [6.774, 4.44, 11.869], [3.392, 6.002, 7.298], [3.493, 7.612, 7.575], [6.432, 4.814, 10.31], [0.441, 7.893, 5.622], [5.853, 1.203, 6.107], [0.282, 7.858, 7.263], [1.754, 5.787, 7.365], [6.083, 5.442, 6.564], [7.518, 7.168, 10.286], [5.071, 0.384, 10.321], [0.398, 6.431, 8.074], [9.341, 2.633, 6.045], [5.369, 4.0, 12.54], [3.569, 3.533, 10.646], [2.081, 8.043, 5.35], [0.166, 2.857, 6.948], [4.703, 9.292, 5.94], [2.865, 4.455, 9.542], [6.062, 10.117, 6.452], [10.09, 9.16, 5.041], [2.926, 4.124, 13.155], [6.029, 2.026, 8.568], [2.433, 5.674, 13.071], [9.2, 10.286, 5.816], [1.193, 9.272, 9.1], [1.436, 3.788, 9.131], [1.192, 9.635, 10.672], [9.614, 5.577, 7.478], [10.151, 10.211, 10.686], [3.962, 3.266, 12.207], [9.811, 2.205, 9.523], [6.267, 6.156, 8.007], [3.644, 6.667, 12.594], [4.55, 5.86, 6.097], [2.369, 0.218, 10.931], [10.116, 6.56, 5.11], [7.469, 5.895, 5.791], [5.995, 3.833, 6.568], [8.076, 2.392, 7.025], [6.247, 0.571, 9.254], [4.132, 9.233, 12.005], [9.087, 5.544, 5.901], [9.21, 0.999, 10.42], [3.85, 4.76, 8.268], [1.472, 8.163, 11.287], [1.132, 5.743, 12.099], [4.967, 7.108, 10.302], [1.3, 6.647, 10.786], [6.465, 2.39, 7.05], [7.648, 3.091, 12.152], [0.157, 6.536, 9.648], [7.579, 7.241, 11.937], [7.887, 1.807, 18.736], [7.968, 2.835, 20.348], [4.746, -0.02, 22.615], [8.238, 1.241, 24.194], [0.526, 8.62, 20.297], [1.615, 6.976, 20.908], [7.02, 7.026, 17.942], [6.484, 2.392, 24.623], [2.928, 3.727, 20.972], [2.028, 9.959, 19.511], [9.984, 3.827, 23.092], [9.943, 3.301, 20.931], [4.745, 5.229, 22.61], [9.991, -0.049, 24.568], [1.234, -0.015, 22.611], [4.74, 6.489, 24.191], [3.448, 6.322, 20.52], [8.39, 8.09, 18.864], [9.994, 7.642, 24.621], [8.241, 7.957, 22.808], [4.743, 7.956, 22.803], [1.439, 0.721, 15.119], [0.776, 7.198, 16.62], [4.739, 1.241, 24.194], [6.383, 3.892, 21.02], [7.911, 1.793, 16.765], [5.263, 3.713, 18.58], [9.117, 9.918, 13.375], [8.302, 1.608, 14.226], [1.236, 1.242, 24.193], [5.81, 6.351, 19.61], [1.235, 2.709, 22.801], [1.237, 6.492, 24.188], [4.028, 0.44, 20.148], [7.032, -0.024, 16.556], [1.062, 0.954, 17.097], [6.494, -0.049, 24.566], [4.738, 2.703, 22.799], [2.987, 5.2, 24.553], [9.991, 9.079, 23.095], [8.234, 5.235, 22.611], [2.986, 3.822, 23.089], [8.235, 2.708, 22.803], [1.229, 5.232, 22.608], [7.373, 9.575, 14.269], [5.325, 8.303, 18.007], [5.87, 9.326, 20.84], [4.556, 7.923, 19.844], [2.96, 8.789, 21.064], [2.988, 7.639, 24.619], [9.75, 1.291, 16.696], [4.683, 4.685, 20.286], [0.796, 9.973, 13.04], [6.489, 5.2, 24.567], [0.542, 6.17, 19.573], [6.488, 7.641, 24.625], [3.677, 8.854, 16.756], [6.494, 9.075, 23.097], [8.246, -0.016, 22.612], [1.173, 3.347, 19.884], [10.264, 7.768, 18.467], [6.487, 3.826, 23.094], [0.564, 9.652, 18.036], [9.986, 2.393, 24.621], [2.988, -0.05, 24.562], [8.24, 6.489, 24.195], [2.987, 2.391, 24.619], [2.879, 8.23, 18.694], [1.343, 1.48, 19.302], [1.24, 7.959, 22.797], [9.984, 5.201, 24.563], [2.991, 9.075, 23.094], [9.151, 1.278, 12.072], [1.762, 6.304, 14.424], [10.498, 3.922, 18.295], [2.268, 8.94, 15.023], [2.688, 4.356, 18.583], [5.172, 9.26, 15.445], [6.314, 1.293, 21.019], [6.699, 9.32, 15.621], [4.069, 4.258, 16.458], [5.532, 4.031, 17.108], [2.926, -0.026, 17.593], [10.191, 9.393, 15.016], [2.252, 2.599, 16.838], [1.701, 4.906, 16.335], [5.253, 0.261, 20.994], [6.095, 2.859, 16.365], [3.267, 6.857, 16.355], [9.134, 4.531, 17.904], [6.232, 5.356, 16.944], [2.681, 3.986, 17.117], [9.888, 3.45, 13.316], [6.136, 7.739, 12.51], [1.136, 9.839, 14.544], [8.795, 2.523, 13.09], [9.105, 6.039, 17.568], [8.59, 3.768, 16.722], [1.87, 6.44, 15.952], [7.236, 7.992, 16.169]]}, "run_times": ["melt and quench of 2 cells with the learned potential PET-MAD, 64 runs (172 atoms): 2,562 to 6,478 s each on 4 vCPUs (AMD EPYC, Intel Xeon).", "r²SCAN relaxation, 127 runs (172 atoms): 106 to 929 s each on 16 vCPUs (AMD EPYC, Intel Xeon).", "HSE06 single point, 4 runs (172 atoms): 365 to 768 s each on 16 vCPUs (AMD EPYC, Intel Xeon)."]}